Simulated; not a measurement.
{"title": "The residual resistivity of Al6Re (space group Cmcm) with Al on sites of Re, 6.1 for each 100 of all its sites, which is 43% of its Re sites", "composition, at.%": {"Al": 91.8, "Re": 8.2}, "the perfect crystal": "Al6Re (space group Cmcm), Cmcm (63)", "series": ["The residual resistivity of Al6Re (space group Cmcm) with Al on sites of Re", "The residual resistivity of Al6Re (space group Cmcm) with defects, about 6 for each 100 of all the crystal's sites", "The residual resistivity of aluminides with Al on sites of the other element, about 6 for each 100 of all the crystal's sites"], "method": "The Kubo–Greenwood formula, summed by our own script on the levels and velocities of plane-wave PAW DFT in VASP 6.6.1, in r²SCAN, PBEsol and LDA, all on structures that PBEsol relaxed at 400 eV on 2×2×2 k-points. Each method has one self-consistent run on each cell, on 8 other inequivalent k-points, at 400 eV, with a Gaussian smearing of 0.1 eV and the PBE PAW datasets Al and Re. The runs have no spin, and no moments were tried. A periodic cell conducts perfectly by itself, so each one's conductivity, as a mean over directions, was summed with an added scattering rate η of 0.1 to 0.5 eV (a Lorentzian's half width), and fitted to 1/(ρ + aη) + cη. The result is the cells' mean ρ, and the extrapolation is our own. The atoms are at rest, so it leaves out phonons, as well as grain boundaries, surfaces, spin–orbit coupling and localisation beyond the cell.", "structures found by": "Three supercells of different shapes each had 168 Al and 28 Re sites. In each, 12 random Re atoms were replaced by Al. Each cell was shaken and relaxed on the learned potential PET-MAD, and PBEsol then relaxed its atoms and its cell. The disorder is frozen in, and wasn't annealed. We didn't calculate whether the crystal would hold so much, or would hold it in this form, so a real film may instead have other defects, clusters or a second phase.", "our tests": "We compared about 680 of our results with about 3 defects for each 100 sites, in PBEsol, with the dilute limit by another method and program, which they needn't match exactly. In hosts with ample carriers, about 530 defects with no spin gave a median of 0.99 times that limit, with four fifths between 0.78 and 1.22 times, and all between 0.3 and 2.5. Another 70 weak scatterers, whose limit is under 5 µΩ·cm, gave 0.8 to 2.3 times, and 34 that were run with spin 0.2 to 1.9. In semimetals and other hosts with few carriers, 46 gave 0.1 to 3.3 times. That leaves out the cases that we call unresolved and ten whose guests lay in another place, and no larger amount was compared. The functionals share these errors, so their spread is no bound on them.", "lab check": "This method narrowly passed its lab check on crystals. r²SCAN (or PBEsol, for three with moments) was off by a factor of 1.32 on average, where our limit for passing is 1.35, against the measured residual resistivities of 21 crystals with 2 to 26% of vacancies or solutes. It gave 0.6 to 1.3 times the measured value, but 3.5 times for one nitride whose perfect crystal is unstable. It put in the right order all ten pairs that differ only in amount, and whose measured values differ by over 20%. None had interstitials or exchanged atoms, and none was of NiAl, TiN, Ru, Mo, Rh or Ir.", "doubts": ["Some of these results are doubtful; see the notes after them."], "results": {"r²SCAN": {"the residual resistivity, in µΩ·cm": 83.1, "the same from each cell alone, µΩ·cm": [78.4, 94.3, 76.5], "the same from η of 0.2 to 0.6 eV, µΩ·cm": 84.7, "the same for the perfect crystal, which should give zero, µΩ·cm": 10.0, "states at the Fermi level, per eV and atom": 0.34, "the perfect crystal's states there": 0.21}, "PBEsol": {"the residual resistivity, in µΩ·cm": 80.8, "the same from each cell alone, µΩ·cm": [78.0, 89.7, 74.7], "the same from η of 0.2 to 0.6 eV, µΩ·cm": 82.1, "the same for the perfect crystal, which should give zero, µΩ·cm": 11.2, "states at the Fermi level, per eV and atom": 0.37, "the perfect crystal's states there": 0.22}, "LDA": {"the residual resistivity, in µΩ·cm": 80.8, "the same from each cell alone, µΩ·cm": [78.5, 89.2, 74.7], "the same from η of 0.2 to 0.6 eV, µΩ·cm": 82.0, "the same for the perfect crystal, which should give zero, µΩ·cm": 10.8, "states at the Fermi level, per eV and atom": 0.37, "the perfect crystal's states there": 0.23}}, "the methods' range, as % of their mean": 3, "the resistivity over the number of defects for each 100 of all the sites, µΩ·cm": {"r²SCAN": 14, "PBEsol": 13, "LDA": 13}, "each element's rough share of the states at the Fermi level within the atoms' spheres, in r²SCAN, %": {"Al": 60, "Re": 40}, "the relaxed cells, in PBEsol": {"density, g/cm³": 4.04, "the perfect crystal's density, g/cm³": 5.14, "swelling over the perfect crystal with as many sites, % by volume (unsure by 0.5 points or more)": 2.3, "the largest principal strain of any cell against the perfect crystal, at equal volumes, % (unsure by up to 2 points)": 1.7, "rms move of the atoms from their sites, Å": 0.25, "shortest and typical distance from an atom of the first element to the nearest of the second, Å": {"Re–Re": [4.5, 4.56], "Re–Al": [2.5, 2.55], "Al–Al": [2.52, 2.67]}}, "the first cell": {"vectors, Å": [[7.567, 6.743, -8.913], [-11.57, 3.343, -9.118], [0.137, 13.375, 8.947]], "atoms, Å": [["Al", -5.11, 13.67, -0.1], ["Al", -2.34, 13.62, 4.41], ["Al", -2.46, 13.14, -0.02], ["Al", 2.43, 19.77, -4.6], ["Al", 4.03, 17.66, -3.57], ["Al", -3.61, 15.85, 0.87], ["Al", 3.79, 17.68, -0.86], ["Al", -3.78, 15.83, 3.6], ["Al", -2.32, 11.5, 2.41], ["Al", 2.36, 8.89, -11.34], ["Al", -5.06, 11.47, 1.9], ["Al", -2.39, 2.09, -1.99], ["Al", 3.77, 20.0, -2.26], ["Al", -1.54, 16.9, -9.01], ["Al", 1.38, 17.16, -4.39], ["Al", -6.11, 9.76, -0.08], ["Al", -1.39, 16.53, -4.46], ["Al", 0.05, 14.29, -3.71], ["Al", -7.39, 12.24, 0.46], ["Al", -0.11, 14.22, -1.0], ["Al", -0.07, 19.27, -5.7], ["Al", 1.29, 14.59, -6.55], ["Al", -1.37, 18.59, -2.43], ["Al", -1.48, 14.66, -6.97], ["Al", 1.36, 18.63, -1.96], ["Al", 0.02, 16.86, -6.77], ["Al", -1.3, 16.97, -0.07], ["Al", 1.31, 3.28, -4.48], ["Al", 1.36, 16.52, -0.01], ["Al", -1.39, 3.12, -4.47], ["Al", 0.05, 14.25, 5.71], ["Al", -0.04, 5.86, -7.91], ["Al", -0.02, 1.44, -0.26], ["Al", -0.1, 5.63, -5.15], ["Al", 1.35, 14.83, 2.26], ["Al", -1.36, 5.41, -2.49], ["Al", -1.33, 14.76, 2.02], ["Al", 1.35, 5.38, -2.39], ["Al", -5.3, 6.64, -8.97], ["Al", -2.53, 6.87, -4.52], ["Al", -2.53, 6.46, -8.97], ["Al", -5.2, 6.58, -4.56], ["Al", -3.8, 4.27, -3.54], ["Al", -3.92, 9.02, -8.29], ["Al", 3.43, 11.13, -9.65], ["Al", -3.85, 9.14, -5.51], ["Al", -2.53, 4.72, -6.56], ["Al", -5.08, 8.68, -2.53], ["Al", -5.24, 4.7, -6.94], ["Al", -2.4, 8.69, -2.21], ["Al", -1.52, 10.26, -8.97], ["Al", 1.31, 10.19, -4.49], ["Al", 1.28, 9.7, -8.9], ["Al", -1.39, 9.95, -4.53], ["Al", 0.04, 7.72, -3.75], ["Al", 0.19, 12.42, -8.24], ["Al", 0.04, 7.56, -0.99], ["Al", -0.09, 12.44, -5.46], ["Al", 1.24, 8.06, -6.51], ["Al", -1.37, 12.01, -2.45], ["Al", -1.46, 8.08, -6.84], ["Al", 1.36, 11.98, -2.13], ["Al", -1.33, 10.29, -0.03], ["Al", -10.11, 13.6, -4.68], ["Al", 1.32, 9.89, -0.02], ["Al", -1.37, 9.72, 4.35], ["Al", -3.73, 17.71, -12.72], ["Al", 0.14, 12.53, 0.9], ["Al", -3.92, 17.71, -9.99], ["Al", 0.13, 12.62, 3.57], ["Al", 1.44, 8.09, 2.35], ["Al", -1.34, 12.11, 6.6], ["Al", -1.32, 8.21, 1.98], ["Al", -10.01, 15.46, -2.51], ["Al", -3.93, 20.02, -11.29], ["Al", 2.37, 13.84, -9.07], ["Al", 5.2, 13.71, -4.47], ["Al", -2.37, 6.6, -0.09], ["Al", 2.43, 13.05, -4.5], ["Al", 3.98, 10.88, -3.5], ["Al", -3.66, 9.2, 0.85], ["Al", 3.81, 11.05, -0.76], ["Al", 3.54, 15.9, -5.42], ["Al", 5.13, 11.3, -6.47], ["Al", 2.41, 15.35, -2.5], ["Al", 2.34, 11.25, -6.84], ["Al", 5.12, 15.38, -2.19], ["Al", 3.78, 13.55, -6.76], ["Al", 2.44, 13.59, -0.09], ["Al", -6.16, 16.97, -4.62], ["Al", 5.18, 13.43, -0.08], ["Al", 2.46, 13.66, 4.53], ["Al", -7.6, 14.64, -4.04], ["Al", 3.8, 15.8, 0.97], ["Al", -7.73, 14.36, -1.14], ["Al", 3.89, 15.8, 3.61], ["Al", -6.32, 14.6, -6.8], ["Al", -9.23, 5.49, -11.12], ["Al", 2.48, 11.31, 2.03], ["Al", -6.24, 18.88, -2.35], ["Al", 3.87, 13.47, 2.25], ["Al", -7.6, 16.7, -2.35], ["Al", 6.14, 16.63, 0.05], ["Al", -2.3, 20.21, -4.59], ["Al", -2.34, 19.71, -9.06], ["Al", -5.2, 19.87, -4.69], ["Al", -3.76, 17.67, -3.67], ["Al", -3.79, 22.19, -8.95], ["Al", -3.91, 17.63, -0.99], ["Al", -4.12, 8.98, -14.16], ["Al", -2.42, 18.12, -6.59], ["Al", -5.33, 8.94, -11.39], ["Al", -5.18, 18.02, -7.02], ["Al", -2.54, 8.81, -11.05], ["Al", -3.83, 20.39, -6.94], ["Al", -3.93, 6.66, -11.3], ["Al", 2.27, 6.97, -8.93], ["Al", 5.1, 6.92, -4.41], ["Al", 5.13, 6.58, -8.95], ["Al", 2.45, 6.62, -4.51], ["Al", -7.69, 7.63, -12.69], ["Al", 4.12, 9.1, -8.14], ["Al", -7.58, 7.65, -9.98], ["Al", 3.68, 9.14, -5.45], ["Al", 5.18, 18.1, 2.33], ["Al", 2.39, 8.69, -2.32], ["Al", 2.27, 4.72, -6.77], ["Al", -6.51, 12.01, -11.18], ["Al", 2.44, 6.67, 0.07], ["Al", -6.26, 10.0, -4.64], ["Al", -6.4, 10.08, -9.07], ["Al", -9.11, 9.76, -4.72], ["Al", -7.61, 7.65, -3.62], ["Al", -7.79, 12.42, -8.17], ["Al", -0.28, 14.48, -9.78], ["Al", -7.65, 12.33, -5.26], ["Al", -6.29, 8.05, -6.78], ["Al", -8.94, 12.26, -2.62], ["Al", -8.99, 8.06, -6.93], ["Al", -6.19, 12.31, -2.32], ["Al", -7.55, 10.03, -2.32], ["Al", -1.4, 3.89, -0.1], ["Al", -2.49, 13.55, -13.57], ["Al", 1.37, 3.82, -0.07], ["Al", -5.37, 12.95, -13.62], ["Al", -3.54, 11.05, -12.65], ["Al", -0.02, 5.92, 1.13], ["Al", -3.95, 11.01, -9.96], ["Al", 7.39, 12.23, -5.11], ["Al", -2.58, 11.15, -15.37], ["Al", -5.31, 15.68, -11.44], ["Al", 6.27, 7.59, -6.73], ["Al", -2.48, 15.51, -11.25], ["Al", 7.57, 9.99, -6.77], ["Al", -4.05, 13.37, -11.33], ["Al", -5.36, 13.24, -9.0], ["Al", -2.49, 13.6, -4.58], ["Al", -2.53, 13.12, -8.99], ["Al", -5.15, 13.38, -4.58], ["Al", -3.82, 11.02, -3.76], ["Al", -3.97, 15.59, -8.5], ["Al", -3.88, 10.95, -1.08], ["Al", -3.84, 15.92, -5.69], ["Al", -2.52, 11.43, -6.62], ["Al", -5.12, 15.36, -2.44], ["Al", -5.23, 11.38, -6.82], ["Al", -2.4, 15.37, -2.05], ["Al", -9.02, 16.81, -0.07], ["Al", -6.32, 3.63, -4.6], ["Al", -6.2, 16.49, -0.04], ["Al", -1.41, 9.45, -13.61], ["Al", 0.21, 20.82, -3.53], ["Al", -7.92, 5.75, -8.24], ["Al", -0.24, 7.57, -9.86], ["Al", -7.74, 5.82, -5.53], ["Al", -6.13, 14.79, 2.37], ["Al", -1.45, 12.3, -11.3], ["Al", -1.26, 21.41, -7.16], ["Al", 1.31, 12.29, -11.11], ["Al", -0.11, 9.98, -11.26], ["Re", -3.76, 13.69, 2.21], ["Re", 0.05, 16.42, -2.29], ["Re", 0.0, 17.02, 2.22], ["Re", -0.03, 3.18, -2.2], ["Re", -3.87, 6.96, -6.79], ["Re", -3.79, 6.45, -2.25], ["Re", -0.11, 10.31, -6.81], ["Re", -0.02, 9.78, -2.26], ["Re", 0.08, 10.37, 2.28], ["Re", 3.78, 13.13, -2.3], ["Re", 3.7, 6.94, -6.78], ["Re", -7.81, 9.79, -11.34], ["Re", -7.68, 10.3, -6.8], ["Re", -3.9, 13.65, -6.86], ["Re", -3.76, 13.15, -2.34], ["Re", -7.69, 3.59, -6.82]]}, "notes_on_the_results": {"doubts": ["The perfect crystal should give zero, but gives 10 µΩ·cm in r²SCAN, 11 µΩ·cm in PBEsol and 11 µΩ·cm in LDA, as the fit can take low transitions between a crystal's own bands for scattering, and a distorted host may truly scatter. This value may be too high by about as much.", "Even with no defects, the shaken crystal's atoms ended 0.09 Å (rms) from the sites that another functional gave, though it has no imaginary phonon in our other runs. "]}, "run_times": ["relaxations with the learned potential PET-MAD, and not DFT, 4 runs (196 atoms): 71 to 1,145 s each on 4 vCPUs (AMD EPYC).", "PBEsol relaxation, in VASP, 6 runs (196 atoms): 361 to 5,509 s each on 32 vCPUs (AMD EPYC, Intel Xeon).", "r²SCAN single point with optical matrix elements, in VASP, 6 runs (196 atoms): 1,399 to 2,545 s each on 32 vCPUs (AMD EPYC, Intel Xeon).", "PBEsol single point with optical matrix elements, in VASP, 6 runs (196 atoms): 724 to 1,095 s each on 32 vCPUs (AMD EPYC, Intel Xeon).", "LDA single point with optical matrix elements, in VASP, 6 runs (196 atoms): 715 to 1,719 s each on 32 vCPUs (AMD EPYC, Intel Xeon)."]}